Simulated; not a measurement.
{"formula": "SrH2", "space_group": "Pnma", "property": "band gap under pressure", "method": {"name": "r²SCAN, from cells of slightly less and more volume with the shape and atoms relaxed, at 0 K", "program": "dft", "known_error": "In our tests of r²SCAN on nine mostly stiff crystals without moments, the gap's dE/d ln V was on average 1.0 eV from the measured one and its dE/dP 7 meV per GPa, though a soft crystal's error per GPa can be many times that."}, "notes": ["The remaining notes are on the crystal's structure and ground state.", "The gap in r²SCAN is typically 20 to 30% too narrow, by our tests."], "caution": "Some of these results are doubtful; see the notes after them.", "structure": {"cell": {"a": 6.347, "b": 3.842, "c": 7.301}, "sites": [["Sr", "4c", 0.2393, 0.25, 0.1119], ["H", "4c", 0.3551, 0.25, 0.4281], ["H", "4c", 0.473, 0.25, 0.8224]], "relaxed_in": "r²SCAN", "starting_structure": "a measured one, of the deuterated compound, from the Crystallography Open Database"}, "values": {"gap_slope_with_pressure_meV_per_GPa": -13.7, "gap_slope_with_log_volume_eV": 0.54, "least_direct_gap_slope_with_log_volume_eV": -0.44, "hydrostatic_bulk_modulus_GPa": 39.2}, "measured": ["Measured on SrH2 (P63/mmc): bulk modulus 42.4 GPa (extrapolated to zero pressure from above about 7 GPa, at room temperature, by x-ray diffraction under compression, on a powder)."], "ground_state": {"method": "r²SCAN", "program": "dft", "energy_above_hull_meV_per_atom": 0, "band_gap_eV": 3.65, "magnetic_order": "none"}, "notes_on_the_results": {"notes": ["With 2% less and more volume (steps of 0.02 in ln V), and the shape and atoms relaxed, the pressure changes by +0.81 and −0.76 GPa, which is a bulk modulus of 39.2 GPa. Each 1% of volume changes a by 0.39%, b by 0.32% and c by 0.28%.", "The r²SCAN gap changes by −12 meV when squeezed and by +9 meV when stretched, so dE/d ln V is 0.54 eV and dE/dP is −13.7 meV per GPa.", "The least direct gap changes by +7 meV when squeezed and by −10 meV when stretched, so its dE/d ln V is −0.44 eV and its dE/dP is 11.2 meV per GPa.", "A slope of under 1 eV in the volume is within the method's error, so even its sign is unsure."]}, "run_times": {"this_property": ["r²SCAN relaxation in a fixed cell, 6 runs (12 atoms, 224 k-points): from 7 s (1 step) to 10 s (3 steps) on 16 vCPUs (AMD EPYC), summing to 49 s.", "r²SCAN single point with band energies, 3 runs (12 atoms, 54 k-points, bands at 61 k-points): 9 to 10 s each on 4 vCPUs (AMD EPYC), summing to 28 s.", "Together these used 15 vCPU-minutes."]}}